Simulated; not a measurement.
{"formula": "C30H44S4", "space_group": "P-1", "property": "spin–orbit splittings at the band edges", "method": {"name": "r²SCAN with spin–orbit coupling", "program": "dft", "known_error": "In our tests on 11 semiconductors with no atom heavier than tellurium, r²SCAN's split-off energies were typically 5% under the measured ones (in Carrier and Wei, arXiv:cond-mat/0403409), while its gaps are usually too narrow, and its spin splittings have had only one test against measurement (Sakano et al., arXiv:1205.3005)."}, "notes": ["The bands, and so the gap, were made self-consistent with spin–orbit coupling, with no atom moved.", "The crystal has an inversion, which with time reversal keeps every level twofold, so no band's spins are split.", "Coordinates of k are in the reciprocal axes of the conventional cell.", "The remaining notes are on the crystal's structure and ground state.", "In a crystal of molecules, the gap in r²SCAN+rVV10 was typically 35 to 45% narrower than by G₀W₀ in our tests."], "values": {"r²SCAN_gap_without_the_coupling_eV": 2.95, "r²SCAN_gap_with_the_coupling_eV": 2.95, "valence_top_at": "zone-boundary point k = (0.5, −0.5, 0.5)", "conduction_bottom_at": "near k = (0, 0.17, 0.17)", "valence_spin_splitting_meV": 0, "valence_spin_splitting_coefficient_α_eV_Å": 0, "conduction_spin_splitting_meV": 0, "conduction_spin_splitting_coefficient_α_eV_Å": 0}, "structure": {"cell": {"a": 8.284, "b": 8.941, "c": 10.487, "alpha": 112.02, "beta": 92.75, "gamma": 107.45}, "sites": [["C", "2i", 0.0249, 0.2903, 0.1048], ["C", "2i", 0.0369, 0.8423, 0.8546], ["C", "2i", 0.0501, 0.7419, 0.392], ["C", "2i", 0.0645, 0.0996, 0.2274], ["C", "2i", 0.1387, 0.3706, 0.6455], ["C", "2i", 0.1609, 0.6898, 0.4757], ["C", "2i", 0.2175, 0.921, 0.902], ["C", "2i", 0.2475, 0.3222, 0.7339], ["C", "2i", 0.2554, 0.2041, 0.2711], ["C", "2i", 0.2896, 0.8487, 0.9761], ["C", "2i", 0.3501, 0.8016, 0.5146], ["C", "2i", 0.3542, 0.1423, 0.3552], ["C", "2i", 0.4345, 0.4406, 0.778], ["C", "2i", 0.4557, 0.749, 0.6017], ["C", "2i", 0.4692, 0.9322, 0.0204], ["H", "2i", 0.0079, 0.1015, 0.3204], ["H", "2i", 0.0463, 0.9641, 0.1651], ["H", "2i", 0.0625, 0.8768, 0.4511], ["H", "2i", 0.0993, 0.7366, 0.2956], ["H", "2i", 0.111, 0.6927, 0.5714], ["H", "2i", 0.1565, 0.3745, 0.1244], ["H", "2i", 0.15, 0.5053, 0.7019], ["H", "2i", 0.1482, 0.5553, 0.4152], ["H", "2i", 0.1902, 0.3632, 0.5497], ["H", "2i", 0.1914, 0.3243, 0.827], ["H", "2i", 0.2401, 0.1889, 0.6752], ["H", "2i", 0.2726, 0.3393, 0.3333], ["H", "2i", 0.2984, 0.1449, 0.4484], ["H", "2i", 0.3116, 0.2005, 0.178], ["H", "2i", 0.3392, 0.0076, 0.2934], ["H", "2i", 0.3627, 0.9365, 0.5729], ["H", "2i", 0.4008, 0.7539, 0.6958], ["H", "2i", 0.4025, 0.7954, 0.4192], ["H", "2i", 0.4438, 0.5734, 0.839], ["H", "2i", 0.4422, 0.6137, 0.5432], ["H", "2i", 0.4938, 0.438, 0.6867], ["H", "2i", 0.4889, 0.5952, 0.158], ["S", "2i", 0.1328, 0.6816, 0.9895], ["S", "2i", 0.3694, 0.0937, 0.8878]], "relaxed_in": "r²SCAN+rVV10", "starting_structure": "a measured one from the Crystallography Open Database"}, "ground_state": {"method": "r²SCAN+rVV10", "program": "dft", "energy_above_hull_meV_per_atom": 77, "magnetic_order": "none"}, "notes_on_the_results": {"notes": ["Without the coupling, neither edge is a threefold level that lies clear of the other bands, so no split-off energy is given."]}, "run_times": {"this_property": ["r²SCAN single point, 2 runs (78 atoms): 8 s (18 k-points) and 49 s (72 k-points) on 16 vCPUs.", "r²SCAN single point with band energies, 2 runs (78 atoms, 18 k-points): 35 s (bands at 49 k-points) and 38 s (bands at 70 k-points) on 16 vCPUs (Intel Xeon).", "r²SCAN+SOC single point with band energies (78 atoms, 18 k-points, with a search for the band edges over many further k-points): 24 s on 16 vCPUs (AMD EPYC).", "Together these used 41 vCPU-minutes."]}}